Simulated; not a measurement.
{"material": "amorphous Ta₁O₁.₅₂N₀.₆₅ on 4H-SiC", "family": "amorphous insulators on GaN and silicon carbide", "design": {"channel": "4H-SiC", "host": "Ta", "guest": null, "share": 0.3, "nitrogen": 0.3}, "what": "one periodic stack of amorphous Ta₁O₁.₅₂N₀.₆₅ and 4H-SiC(0001), with two interfaces", "formula": "Ta30C120H24N22O54Si120", "method": "Quenched from the melt with the learned potential PET-MAD, and partly relaxed in r²SCAN with the channel's inner planes held. The barriers use this stack's line-up, HSE06 edges for the channel, and dielectric-dependent PBE0 edges for the vibrating glass. The channel is two mirrored halves, whose backs are capped with hydrogen and face each other across a gap.", "check_against_measurements": {"summary": "Barriers for holes were compared with 18 photoemission values from three groups, mostly of simple oxides on GaN. A change of insulator within one group's values was 0.63 eV off, against 1.03 eV for predicting no change, but among the metal oxides alone it was hardly better than predicting no change. Barriers for electrons failed the same check (1.6 eV off, no better than no change), and oxynitrides, the interface's own dipole and the other properties are unchecked.", "properties": {"barrier for holes": {"bar": "missed, with an error in a change of 0.63 eV, where 0.5 was allowed and predicting no change gives 1.03", "least_change_taken_as_resolved": "0.65 eV"}}, "failed": {"barrier for electrons": "an error in a change of 1.63 eV, against a bar of 0.50 and 1.60 for predicting no change"}}, "known_limit": "Against 12 measured cases on GaN and SiC, ten of this method's conduction edges were within about 0.8 eV, as often high as low. MgO's was about 3 eV too low, and that of an oxide of Al and Ti 1.5 eV too high. So a change in the barrier for electrons between insulators was no better than predicting none.", "caveats": ["By our own rule, a cell is partly crystallised if its cations' strongest Bragg peak is over half a perfect crystal's. Glassy ones have 0.15 to 0.4 of it, and some lie between.", "The hybrid's gaps of these glasses can miss those of real films by about 2 eV either way. Silica's is 9.9 eV against a measured 8.9 (Afanas'ev and Stesmans, 2000), and MgO's barriers on GaN are 2.3 eV for holes and 0.1 for electrons, against a measured 1.2 and 2.8 (Supardan and colleagues, 2019)."], "quench_ps": 13.8, "partly_crystallised": false, "strongest_bragg_peak_of_the_cations": 0.339, "barriers_ev": {"electrons": -0.299, "holes": 0.974}, "r2scan_gap_at_one_k_point_ev": 2.313, "largest_force_left_ev_angstrom": 0.037, "structure_from_learned_potential": {"lattice_angstrom": [[9.228, 5.328, 0.0], [-9.228, 5.328, 0.0], [0.0, 0.0, 45.116]], "sites_fractional": [["Si", 1.0, 0.5037, 0.6077], ["Si", 0.1693, 0.8336, 0.6089], ["Si", 0.0002, 0.0018, 0.608], ["Si", 0.1661, 0.333, 0.607], ["Si", 0.3355, 0.6694, 0.6071], ["Si", 0.3357, 0.1665, 0.6067], ["Si", 0.501, 0.5013, 0.6057], ["Si", 0.6703, 0.8347, 0.608], ["Si", 0.4999, 0.0009, 0.6071], ["Si", 0.6677, 0.3344, 0.6075], ["Si", 0.8364, 0.6714, 0.6087], ["Si", 0.8373, 0.1718, 0.6077], ["C", 0.1679, 0.6679, 0.5936], ["C", 0.3332, 0.9992, 0.5932], ["C", 0.1676, 0.1664, 0.5938], ["C", 0.3334, 0.5009, 0.5938], ["C", 0.5034, 0.8354, 0.5939], ["C", 0.5017, 0.3345, 0.5933], ["C", 0.6689, 0.6681, 0.5936], ["C", 0.835, 0.0032, 0.5939], ["C", 0.6682, 0.168, 0.5939], ["C", 0.8324, 0.5027, 0.5939], ["C", 0.003, 0.8365, 0.5944], ["C", 0.0017, 0.3372, 0.5933], ["Si", 0.1667, 0.6669, 0.5518], ["Si", 0.3327, 0.9993, 0.5516], ["Si", 0.1664, 0.166, 0.5517], ["Si", 0.3328, 0.5001, 0.5516], ["Si", 0.5008, 0.8339, 0.5518], ["Si", 0.5006, 0.3335, 0.5514], ["Si", 0.6675, 0.667, 0.5517], ["Si", 0.8335, 0.0006, 0.5519], ["Si", 0.667, 0.1668, 0.5518], ["Si", 0.8329, 0.5006, 0.5519], ["Si", 0.0007, 0.834, 0.5521], ["Si", 0.0002, 0.3341, 0.5517], ["C", 0.1667, 0.5, 0.5378], ["C", 0.3333, 0.8333, 0.5378], ["C", 0.1667, 1.0, 0.5378], ["C", 0.3333, 0.3333, 0.5378], ["C", 0.5, 0.6667, 0.5378], ["C", 0.5, 0.1667, 0.5378], ["C", 0.6667, 0.5, 0.5378], ["C", 0.8333, 0.8333, 0.5378], ["C", 0.6667, 1.0, 0.5378], ["C", 0.8333, 0.3333, 0.5378], ["C", 0.0, 0.6667, 0.5378], ["C", 0.0, 0.1667, 0.5378], ["Si", 0.1667, 0.5, 0.4958], ["Si", 0.3333, 0.8333, 0.4958], ["Si", 0.1667, 1.0, 0.4958], ["Si", 0.3333, 0.3333, 0.4958], ["Si", 0.5, 0.6667, 0.4958], ["Si", 0.5, 0.1667, 0.4958], ["Si", 0.6667, 0.5, 0.4958], ["Si", 0.8333, 0.8333, 0.4958], ["Si", 0.6667, 1.0, 0.4958], ["Si", 0.8333, 0.3333, 0.4958], ["Si", 0.0, 0.6667, 0.4958], ["Si", 0.0, 0.1667, 0.4958], ["C", 0.1667, 0.6667, 0.4818], ["C", 0.3333, 0.0, 0.4818], ["C", 0.1667, 0.1667, 0.4818], ["C", 0.3333, 0.5, 0.4818], ["C", 0.5, 0.8333, 0.4818], ["C", 0.5, 0.3333, 0.4818], ["C", 0.6667, 0.6667, 0.4818], ["C", 0.8333, 0.0, 0.4818], ["C", 0.6667, 0.1667, 0.4818], ["C", 0.8333, 0.5, 0.4818], ["C", 0.0, 0.8333, 0.4818], ["C", 0.0, 0.3333, 0.4818], ["Si", 0.1667, 0.6667, 0.44], ["Si", 0.3333, 0.0, 0.44], ["Si", 0.1667, 0.1667, 0.44], ["Si", 0.3333, 0.5, 0.44], ["Si", 0.5, 0.8333, 0.44], ["Si", 0.5, 0.3333, 0.44], ["Si", 0.6667, 0.6667, 0.44], ["Si", 0.8333, 0.0, 0.44], ["Si", 0.6667, 0.1667, 0.44], ["Si", 0.8333, 0.5, 0.44], ["Si", 0.0, 0.8333, 0.44], ["Si", 0.0, 0.3333, 0.44], ["C", 1.0, 0.5, 0.4262], ["C", 0.1667, 0.8333, 0.4262], ["C", 0.0, 0.0, 0.4262], ["C", 0.1667, 0.3333, 0.4262], ["C", 0.3333, 0.6667, 0.4262], ["C", 0.3333, 0.1667, 0.4262], ["C", 0.5, 0.5, 0.4262], ["C", 0.6667, 0.8333, 0.4262], ["C", 0.5, 1.0, 0.4262], ["C", 0.6667, 0.3333, 0.4262], ["C", 0.8333, 0.6667, 0.4262], ["C", 0.8333, 0.1667, 0.4262], ["Si", 1.0, 0.5, 0.3842], ["Si", 0.1667, 0.8333, 0.3842], ["Si", 0.0, 0.0, 0.3842], ["Si", 0.1667, 0.3333, 0.3842], ["Si", 0.3333, 0.6667, 0.3842], ["Si", 0.3333, 0.1667, 0.3842], ["Si", 0.5, 0.5, 0.3842], ["Si", 0.6667, 0.8333, 0.3842], ["Si", 0.5, 1.0, 0.3842], ["Si", 0.6667, 0.3333, 0.3842], ["Si", 0.8333, 0.6667, 0.3842], ["Si", 0.8333, 0.1667, 0.3842], ["C", 0.1667, 0.6667, 0.3702], ["C", 0.3333, 0.0, 0.3702], ["C", 0.1667, 0.1667, 0.3702], ["C", 0.3333, 0.5, 0.3702], ["C", 0.5, 0.8333, 0.3702], ["C", 0.5, 0.3333, 0.3702], ["C", 0.6667, 0.6667, 0.3702], ["C", 0.8333, 0.0, 0.3702], ["C", 0.6667, 0.1667, 0.3702], ["C", 0.8333, 0.5, 0.3702], ["C", 0.0, 0.8333, 0.3702], ["C", 0.0, 0.3333, 0.3702], ["H", 0.1667, 0.6667, 0.3465], ["H", 0.3333, 0.0, 0.3465], ["H", 0.1667, 0.1667, 0.3465], ["H", 0.3333, 0.5, 0.3465], ["H", 0.5, 0.8333, 0.3465], ["H", 0.5, 0.3333, 0.3465], ["H", 0.6667, 0.6667, 0.3465], ["H", 0.8333, 0.0, 0.3465], ["H", 0.6667, 0.1667, 0.3465], ["H", 0.8333, 0.5, 0.3465], ["H", 0.0, 0.8333, 0.3465], ["H", 0.0, 0.3333, 0.3465], ["Si", 0.9975, 0.5013, 0.0005], ["Si", 0.1644, 0.8382, 0.0005], ["Si", 0.9995, 0.0019, 0.9996], ["Si", 0.1671, 0.3375, 0.9999], ["Si", 0.3315, 0.6706, 0.0008], ["Si", 0.3301, 0.1662, 0.9984], ["Si", 0.5026, 0.5033, 0.999], ["Si", 0.6669, 0.8375, 0.9999], ["Si", 0.5008, 0.003, 0.0003], ["Si", 0.6669, 0.3363, 0.0], ["Si", 0.8311, 0.6675, 0.0001], ["Si", 0.8329, 0.1694, 0.0001], ["C", 0.1642, 0.6694, 0.0141], ["C", 0.3333, 0.0031, 0.0142], ["C", 0.1658, 0.1692, 0.0132], ["C", 0.3352, 0.5036, 0.0132], ["C", 0.4996, 0.8349, 0.0143], ["C", 0.498, 0.3337, 0.0127], ["C", 0.6661, 0.6697, 0.0138], ["C", 0.8342, 0.0034, 0.0136], ["C", 0.6672, 0.17, 0.014], ["C", 0.8321, 0.502, 0.0144], ["C", 0.9971, 0.835, 0.0139], ["C", 0.9996, 0.3348, 0.0141], ["Si", 0.1663, 0.6673, 0.0559], ["Si", 0.3335, 0.0009, 0.0557], ["Si", 0.1665, 0.167, 0.0554], ["Si", 0.334, 0.5007, 0.0555], ["Si", 0.4998, 0.8334, 0.0559], ["Si", 0.4994, 0.333, 0.0552], ["Si", 0.6663, 0.6672, 0.0556], ["Si", 0.8338, 0.0007, 0.0556], ["Si", 0.6667, 0.1674, 0.0558], ["Si", 0.8331, 0.5003, 0.0559], ["Si", 0.9994, 0.8335, 0.0558], ["Si", 0.9998, 0.3332, 0.0558], ["C", 0.1667, 0.5, 0.0696], ["C", 0.3333, 0.8333, 0.0696], ["C", 0.1667, 1.0, 0.0696], ["C", 0.3333, 0.3333, 0.0696], ["C", 0.5, 0.6667, 0.0696], ["C", 0.5, 0.1667, 0.0696], ["C", 0.6667, 0.5, 0.0696], ["C", 0.8333, 0.8333, 0.0696], ["C", 0.6667, 1.0, 0.0696], ["C", 0.8333, 0.3333, 0.0696], ["C", 0.0, 0.6667, 0.0696], ["C", 0.0, 0.1667, 0.0696], ["Si", 0.1667, 0.5, 0.1116], ["Si", 0.3333, 0.8333, 0.1116], ["Si", 0.1667, 1.0, 0.1116], ["Si", 0.3333, 0.3333, 0.1116], ["Si", 0.5, 0.6667, 0.1116], ["Si", 0.5, 0.1667, 0.1116], ["Si", 0.6667, 0.5, 0.1116], ["Si", 0.8333, 0.8333, 0.1116], ["Si", 0.6667, 1.0, 0.1116], ["Si", 0.8333, 0.3333, 0.1116], ["Si", 0.0, 0.6667, 0.1116], ["Si", 0.0, 0.1667, 0.1116], ["C", 0.1667, 0.6667, 0.1256], ["C", 0.3333, 0.0, 0.1256], ["C", 0.1667, 0.1667, 0.1256], ["C", 0.3333, 0.5, 0.1256], ["C", 0.5, 0.8333, 0.1256], ["C", 0.5, 0.3333, 0.1256], ["C", 0.6667, 0.6667, 0.1256], ["C", 0.8333, 0.0, 0.1256], ["C", 0.6667, 0.1667, 0.1256], ["C", 0.8333, 0.5, 0.1256], ["C", 0.0, 0.8333, 0.1256], ["C", 0.0, 0.3333, 0.1256], ["Si", 0.1667, 0.6667, 0.1674], ["Si", 0.3333, 0.0, 0.1674], ["Si", 0.1667, 0.1667, 0.1674], ["Si", 0.3333, 0.5, 0.1674], ["Si", 0.5, 0.8333, 0.1674], ["Si", 0.5, 0.3333, 0.1674], ["Si", 0.6667, 0.6667, 0.1674], ["Si", 0.8333, 0.0, 0.1674], ["Si", 0.6667, 0.1667, 0.1674], ["Si", 0.8333, 0.5, 0.1674], ["Si", 0.0, 0.8333, 0.1674], ["Si", 0.0, 0.3333, 0.1674], ["C", 1.0, 0.5, 0.1813], ["C", 0.1667, 0.8333, 0.1813], ["C", 0.0, 0.0, 0.1813], ["C", 0.1667, 0.3333, 0.1813], ["C", 0.3333, 0.6667, 0.1813], ["C", 0.3333, 0.1667, 0.1813], ["C", 0.5, 0.5, 0.1813], ["C", 0.6667, 0.8333, 0.1813], ["C", 0.5, 1.0, 0.1813], ["C", 0.6667, 0.3333, 0.1813], ["C", 0.8333, 0.6667, 0.1813], ["C", 0.8333, 0.1667, 0.1813], ["Si", 1.0, 0.5, 0.2232], ["Si", 0.1667, 0.8333, 0.2232], ["Si", 0.0, 0.0, 0.2232], ["Si", 0.1667, 0.3333, 0.2232], ["Si", 0.3333, 0.6667, 0.2232], ["Si", 0.3333, 0.1667, 0.2232], ["Si", 0.5, 0.5, 0.2232], ["Si", 0.6667, 0.8333, 0.2232], ["Si", 0.5, 1.0, 0.2232], ["Si", 0.6667, 0.3333, 0.2232], ["Si", 0.8333, 0.6667, 0.2232], ["Si", 0.8333, 0.1667, 0.2232], ["C", 0.1667, 0.6667, 0.2372], ["C", 0.3333, 0.0, 0.2372], ["C", 0.1667, 0.1667, 0.2372], ["C", 0.3333, 0.5, 0.2372], ["C", 0.5, 0.8333, 0.2372], ["C", 0.5, 0.3333, 0.2372], ["C", 0.6667, 0.6667, 0.2372], ["C", 0.8333, 0.0, 0.2372], ["C", 0.6667, 0.1667, 0.2372], ["C", 0.8333, 0.5, 0.2372], ["C", 0.0, 0.8333, 0.2372], ["C", 0.0, 0.3333, 0.2372], ["H", 0.1667, 0.6667, 0.2609], ["H", 0.3333, 0.0, 0.2609], ["H", 0.1667, 0.1667, 0.2609], ["H", 0.3333, 0.5, 0.2609], ["H", 0.5, 0.8333, 0.2609], ["H", 0.5, 0.3333, 0.2609], ["H", 0.6667, 0.6667, 0.2609], ["H", 0.8333, 0.0, 0.2609], ["H", 0.6667, 0.1667, 0.2609], ["H", 0.8333, 0.5, 0.2609], ["H", 0.0, 0.8333, 0.2609], ["H", 0.0, 0.3333, 0.2609], ["O", 0.9867, 0.006, 0.6451], ["O", 0.9936, 0.3638, 0.9133], ["N", 0.1918, 0.6766, 0.9128], ["Ta", 0.4954, 0.5032, 0.6831], ["O", 0.2942, 0.9641, 0.9118], ["O", 0.077, 0.7631, 0.7618], ["Ta", 0.0412, 0.9029, 0.7428], ["O", 0.773, 0.6955, 0.8515], ["O", 0.1549, 0.3063, 0.7977], ["Ta", 0.3345, 0.4456, 0.8152], ["O", 0.541, 0.5516, 0.8047], ["Ta", 0.6712, 0.0212, 0.7099], ["O", 0.868, 0.5061, 0.6965], ["O", 0.3128, 0.674, 0.9641], ["Ta", 0.7928, 0.1081, 0.84], ["O", 0.5422, 0.9475, 0.7449], ["O", 0.3613, 0.9941, 0.6913], ["O", 0.8237, 0.1685, 0.9632], ["O", 0.6616, 0.6697, 0.6955], ["Ta", 0.1613, 0.4804, 0.7202], ["O", 0.7936, 0.1303, 0.7471], ["O", 0.6881, 0.829, 0.6438], ["N", 0.9943, 0.4847, 0.9628], ["O", 0.6063, 0.8529, 0.7971], ["N", 0.5119, 0.7226, 0.8557], ["O", 0.8168, 0.6561, 0.964], ["Ta", 0.3385, 0.3626, 0.8955], ["N", 0.7257, 0.4367, 0.8178], ["Ta", 0.4324, 0.7988, 0.8266], ["O", 0.3471, 0.6854, 0.6432], ["N", 0.0073, 0.3371, 0.6935], ["N", 0.2348, 0.0519, 0.7408], ["O", 0.156, 0.3139, 0.6429], ["O", 0.497, 0.5003, 0.6424], ["O", 0.9881, 0.0464, 0.7563], ["N", 0.6657, 0.1801, 0.6922], ["Ta", 0.1518, 0.0101, 0.9354], ["O", 0.173, 0.3584, 0.9637], ["Ta", 0.1462, 0.4882, 0.938], ["Ta", 0.6435, 0.0451, 0.7792], ["N", 0.4702, 0.3192, 0.6958], ["N", 0.8395, 0.0113, 0.6935], ["N", 0.9767, 0.5072, 0.6452], ["O", 0.487, 0.0008, 0.6434], ["N", 0.1721, 0.8588, 0.9626], ["N", 0.5028, 0.9915, 0.9628], ["O", 0.389, 0.2741, 0.8157], ["O", 0.8862, 0.3101, 0.8533], ["O", 0.6806, 0.3495, 0.9635], ["O", 0.4705, 0.3574, 0.7564], ["Ta", 0.3322, 0.8578, 0.9427], ["O", 0.6776, 0.8586, 0.964], ["O", 0.5026, 0.8548, 0.9143], ["O", 0.6909, 0.1678, 0.9161], ["Ta", 0.1929, 0.6902, 0.7802], ["O", 0.1964, 0.3288, 0.7412], ["Ta", 0.4869, 0.1651, 0.672], ["Ta", 0.6925, 0.9997, 0.9343], ["O", 0.9859, 0.6316, 0.8638], ["O", 0.3401, 0.5087, 0.6999], ["O", 0.3077, 0.1527, 0.9623], ["O", 0.3048, 0.3951, 0.8556], ["N", 0.858, 0.6966, 0.6469], ["O", 0.5738, 0.1777, 0.7827], ["O", 0.7983, 0.4833, 0.9146], ["Ta", 0.5517, 0.3397, 0.7938], ["O", 0.5952, 0.0284, 0.831], ["N", 0.0293, 0.8824, 0.8981], ["N", 0.8315, 0.9525, 0.8444], ["N", 0.3235, 0.5191, 0.9104], ["O", 0.3566, 0.1693, 0.6425], ["Ta", 0.145, 0.7799, 0.8851], ["O", 0.0108, 0.0004, 0.9628], ["N", 0.3049, 0.609, 0.8081], ["O", 0.5167, 0.395, 0.9069], ["Ta", 0.8494, 0.3543, 0.6729], ["N", 0.8464, 0.1577, 0.8], ["Ta", 0.3898, 0.705, 0.888], ["Ta", 0.822, 0.8339, 0.6748], ["O", 0.2651, 0.6469, 0.7467], ["O", 0.5223, 0.5091, 0.9628], ["Ta", 0.3354, 0.8135, 0.6719], ["O", 0.2011, 0.1851, 0.9109], ["Ta", 0.9991, 0.2233, 0.7683], ["Ta", 0.8975, 0.4787, 0.8356], ["O", 0.3371, 0.8656, 0.7954], ["O", 0.0226, 0.4043, 0.7527], ["Ta", 0.0228, 0.18, 0.6726], ["O", 0.7033, 0.6928, 0.9096], ["N", 0.808, 0.9866, 0.9051], ["O", 0.1676, 0.1819, 0.6947], ["O", 0.6635, 0.3185, 0.6445], ["Ta", 0.8419, 0.8501, 0.8831], ["Ta", 0.313, 0.2428, 0.7286], ["Ta", 0.8229, 0.3431, 0.9345], ["O", 0.1784, 0.6593, 0.6944], ["Ta", 0.6742, 0.5438, 0.9342], ["O", 0.5168, 0.8565, 0.6906], ["Ta", 0.0005, 0.6805, 0.6715], ["Ta", 0.7186, 0.7582, 0.8171], ["N", 0.3042, 0.7985, 0.8597], ["O", 0.8554, 0.192, 0.6441], ["N", 0.1738, 0.8162, 0.6471], ["O", 0.0331, 0.5584, 0.8054], ["O", 0.8446, 0.7903, 0.7882], ["N", 0.9744, 0.8245, 0.7024]]}, "structure_after_r2scan": {"lattice_angstrom": [[9.228, 5.328, 0.0], [-9.228, 5.328, 0.0], [0.0, 0.0, 45.116]], "sites_fractional": [["Si", 0.9997, 0.5002, 0.6074], ["Si", 0.1696, 0.8309, 0.6087], ["Si", 0.0, 0.9991, 0.6076], ["Si", 0.1662, 0.3304, 0.6068], ["Si", 0.3357, 0.6665, 0.6068], ["Si", 0.3361, 0.1642, 0.6066], ["Si", 0.5007, 0.4985, 0.6057], ["Si", 0.67, 0.8317, 0.6075], ["Si", 0.5, 0.9981, 0.6068], ["Si", 0.6676, 0.3314, 0.6074], ["Si", 0.8364, 0.6685, 0.6081], ["Si", 0.8373, 0.169, 0.6075], ["C", 0.1681, 0.6652, 0.5935], ["C", 0.3335, 0.9972, 0.5931], ["C", 0.168, 0.1642, 0.5938], ["C", 0.3335, 0.4985, 0.5937], ["C", 0.5035, 0.8331, 0.5937], ["C", 0.5019, 0.3325, 0.5932], ["C", 0.6685, 0.6654, 0.5934], ["C", 0.8347, 0.0007, 0.5938], ["C", 0.6683, 0.1656, 0.5939], ["C", 0.8322, 0.4999, 0.5938], ["C", 0.0033, 0.8343, 0.5942], ["C", 0.0018, 0.3345, 0.5932], ["Si", 0.1667, 0.6664, 0.5518], ["Si", 0.3326, 0.9988, 0.5516], ["Si", 0.1665, 0.1655, 0.5517], ["Si", 0.3328, 0.4997, 0.5515], ["Si", 0.5009, 0.8336, 0.5517], ["Si", 0.5007, 0.3332, 0.5514], ["Si", 0.6674, 0.6664, 0.5516], ["Si", 0.8334, 0.0002, 0.5518], ["Si", 0.6671, 0.1664, 0.5518], ["Si", 0.8327, 0.5, 0.5518], ["Si", 0.001, 0.8337, 0.5521], ["Si", 0.0003, 0.3338, 0.5516], ["C", 0.1667, 0.5, 0.5378], ["C", 0.3333, 0.8333, 0.5378], ["C", 0.1667, 1.0, 0.5378], ["C", 0.3333, 0.3333, 0.5378], ["C", 0.5, 0.6667, 0.5378], ["C", 0.5, 0.1667, 0.5378], ["C", 0.6667, 0.5, 0.5378], ["C", 0.8333, 0.8333, 0.5378], ["C", 0.6667, 1.0, 0.5378], ["C", 0.8333, 0.3333, 0.5378], ["C", 0.0, 0.6667, 0.5378], ["C", 0.0, 0.1667, 0.5378], ["Si", 0.1667, 0.5, 0.4958], ["Si", 0.3333, 0.8333, 0.4958], ["Si", 0.1667, 1.0, 0.4958], ["Si", 0.3333, 0.3333, 0.4958], ["Si", 0.5, 0.6667, 0.4958], ["Si", 0.5, 0.1667, 0.4958], ["Si", 0.6667, 0.5, 0.4958], ["Si", 0.8333, 0.8333, 0.4958], ["Si", 0.6667, 1.0, 0.4958], ["Si", 0.8333, 0.3333, 0.4958], ["Si", 0.0, 0.6667, 0.4958], ["Si", 0.0, 0.1667, 0.4958], ["C", 0.1667, 0.6667, 0.4818], ["C", 0.3333, 0.0, 0.4818], ["C", 0.1667, 0.1667, 0.4818], ["C", 0.3333, 0.5, 0.4818], ["C", 0.5, 0.8333, 0.4818], ["C", 0.5, 0.3333, 0.4818], ["C", 0.6667, 0.6667, 0.4818], ["C", 0.8333, 0.0, 0.4818], ["C", 0.6667, 0.1667, 0.4818], ["C", 0.8333, 0.5, 0.4818], ["C", 0.0, 0.8333, 0.4818], ["C", 0.0, 0.3333, 0.4818], ["Si", 0.1667, 0.6667, 0.44], ["Si", 0.3333, 0.0, 0.44], ["Si", 0.1667, 0.1667, 0.44], ["Si", 0.3333, 0.5, 0.44], ["Si", 0.5, 0.8333, 0.44], ["Si", 0.5, 0.3333, 0.44], ["Si", 0.6667, 0.6667, 0.44], ["Si", 0.8333, 0.0, 0.44], ["Si", 0.6667, 0.1667, 0.44], ["Si", 0.8333, 0.5, 0.44], ["Si", 0.0, 0.8333, 0.44], ["Si", 0.0, 0.3333, 0.44], ["C", 1.0, 0.5, 0.4262], ["C", 0.1667, 0.8333, 0.4262], ["C", 0.0, 0.0, 0.4262], ["C", 0.1667, 0.3333, 0.4262], ["C", 0.3333, 0.6667, 0.4262], ["C", 0.3333, 0.1667, 0.4262], ["C", 0.5, 0.5, 0.4262], ["C", 0.6667, 0.8333, 0.4262], ["C", 0.5, 1.0, 0.4262], ["C", 0.6667, 0.3333, 0.4262], ["C", 0.8333, 0.6667, 0.4262], ["C", 0.8333, 0.1667, 0.4262], ["Si", 1.0, 0.5, 0.3842], ["Si", 0.1667, 0.8333, 0.3842], ["Si", 0.0, 0.0, 0.3842], ["Si", 0.1667, 0.3333, 0.3842], ["Si", 0.3333, 0.6667, 0.3842], ["Si", 0.3333, 0.1667, 0.3842], ["Si", 0.5, 0.5, 0.3842], ["Si", 0.6667, 0.8333, 0.3842], ["Si", 0.5, 1.0, 0.3842], ["Si", 0.6667, 0.3333, 0.3842], ["Si", 0.8333, 0.6667, 0.3842], ["Si", 0.8333, 0.1667, 0.3842], ["C", 0.1667, 0.6667, 0.3702], ["C", 0.3333, 0.0, 0.3702], ["C", 0.1667, 0.1667, 0.3702], ["C", 0.3333, 0.5, 0.3702], ["C", 0.5, 0.8333, 0.3702], ["C", 0.5, 0.3333, 0.3702], ["C", 0.6667, 0.6667, 0.3702], ["C", 0.8333, 0.0, 0.3702], ["C", 0.6667, 0.1667, 0.3702], ["C", 0.8333, 0.5, 0.3702], ["C", 0.0, 0.8333, 0.3702], ["C", 0.0, 0.3333, 0.3702], ["H", 0.1667, 0.6667, 0.3465], ["H", 0.3333, 0.0, 0.3465], ["H", 0.1667, 0.1667, 0.3465], ["H", 0.3333, 0.5, 0.3465], ["H", 0.5, 0.8333, 0.3465], ["H", 0.5, 0.3333, 0.3465], ["H", 0.6667, 0.6667, 0.3465], ["H", 0.8333, 0.0, 0.3465], ["H", 0.6667, 0.1667, 0.3465], ["H", 0.8333, 0.5, 0.3465], ["H", 0.0, 0.8333, 0.3465], ["H", 0.0, 0.3333, 0.3465], ["Si", 0.9961, 0.499, 0.0006], ["Si", 0.1637, 0.836, 0.0008], ["Si", 0.9984, 0.9997, 0.9999], ["Si", 0.1659, 0.3354, 0.0002], ["Si", 0.3302, 0.6682, 0.0011], ["Si", 0.329, 0.1645, 0.9985], ["Si", 0.5013, 0.5015, 0.9993], ["Si", 0.6658, 0.8353, 0.0001], ["Si", 0.4995, 0.0009, 0.0004], ["Si", 0.6659, 0.3349, 0.0002], ["Si", 0.8304, 0.6657, 0.0002], ["Si", 0.8316, 0.167, 0.0003], ["C", 0.1633, 0.6674, 0.0142], ["C", 0.3327, 0.0019, 0.0142], ["C", 0.1649, 0.1676, 0.0132], ["C", 0.3341, 0.5019, 0.0133], ["C", 0.4985, 0.8329, 0.0143], ["C", 0.497, 0.3321, 0.0127], ["C", 0.6654, 0.6684, 0.0138], ["C", 0.8333, 0.0014, 0.0136], ["C", 0.6662, 0.1685, 0.0139], ["C", 0.8312, 0.5006, 0.0145], ["C", 0.9964, 0.8332, 0.0139], ["C", 0.9984, 0.3325, 0.0141], ["Si", 0.1658, 0.6669, 0.0559], ["Si", 0.3334, 0.0007, 0.0557], ["Si", 0.1663, 0.1667, 0.0554], ["Si", 0.3339, 0.5005, 0.0556], ["Si", 0.4996, 0.8329, 0.0559], ["Si", 0.4991, 0.3325, 0.0552], ["Si", 0.6663, 0.6669, 0.0556], ["Si", 0.8337, 0.0004, 0.0557], ["Si", 0.6665, 0.1671, 0.0558], ["Si", 0.833, 0.5, 0.0559], ["Si", 0.9991, 0.8331, 0.0558], ["Si", 0.9994, 0.3327, 0.0558], ["C", 0.1667, 0.5, 0.0696], ["C", 0.3333, 0.8333, 0.0696], ["C", 0.1667, 1.0, 0.0696], ["C", 0.3333, 0.3333, 0.0696], ["C", 0.5, 0.6667, 0.0696], ["C", 0.5, 0.1667, 0.0696], ["C", 0.6667, 0.5, 0.0696], ["C", 0.8333, 0.8333, 0.0696], ["C", 0.6667, 1.0, 0.0696], ["C", 0.8333, 0.3333, 0.0696], ["C", 0.0, 0.6667, 0.0696], ["C", 0.0, 0.1667, 0.0696], ["Si", 0.1667, 0.5, 0.1116], ["Si", 0.3333, 0.8333, 0.1116], ["Si", 0.1667, 1.0, 0.1116], ["Si", 0.3333, 0.3333, 0.1116], ["Si", 0.5, 0.6667, 0.1116], ["Si", 0.5, 0.1667, 0.1116], ["Si", 0.6667, 0.5, 0.1116], ["Si", 0.8333, 0.8333, 0.1116], ["Si", 0.6667, 1.0, 0.1116], ["Si", 0.8333, 0.3333, 0.1116], ["Si", 0.0, 0.6667, 0.1116], ["Si", 0.0, 0.1667, 0.1116], ["C", 0.1667, 0.6667, 0.1256], ["C", 0.3333, 0.0, 0.1256], ["C", 0.1667, 0.1667, 0.1256], ["C", 0.3333, 0.5, 0.1256], ["C", 0.5, 0.8333, 0.1256], ["C", 0.5, 0.3333, 0.1256], ["C", 0.6667, 0.6667, 0.1256], ["C", 0.8333, 0.0, 0.1256], ["C", 0.6667, 0.1667, 0.1256], ["C", 0.8333, 0.5, 0.1256], ["C", 0.0, 0.8333, 0.1256], ["C", 0.0, 0.3333, 0.1256], ["Si", 0.1667, 0.6667, 0.1674], ["Si", 0.3333, 0.0, 0.1674], ["Si", 0.1667, 0.1667, 0.1674], ["Si", 0.3333, 0.5, 0.1674], ["Si", 0.5, 0.8333, 0.1674], ["Si", 0.5, 0.3333, 0.1674], ["Si", 0.6667, 0.6667, 0.1674], ["Si", 0.8333, 0.0, 0.1674], ["Si", 0.6667, 0.1667, 0.1674], ["Si", 0.8333, 0.5, 0.1674], ["Si", 0.0, 0.8333, 0.1674], ["Si", 0.0, 0.3333, 0.1674], ["C", 1.0, 0.5, 0.1813], ["C", 0.1667, 0.8333, 0.1813], ["C", 0.0, 0.0, 0.1813], ["C", 0.1667, 0.3333, 0.1813], ["C", 0.3333, 0.6667, 0.1813], ["C", 0.3333, 0.1667, 0.1813], ["C", 0.5, 0.5, 0.1813], ["C", 0.6667, 0.8333, 0.1813], ["C", 0.5, 1.0, 0.1813], ["C", 0.6667, 0.3333, 0.1813], ["C", 0.8333, 0.6667, 0.1813], ["C", 0.8333, 0.1667, 0.1813], ["Si", 1.0, 0.5, 0.2232], ["Si", 0.1667, 0.8333, 0.2232], ["Si", 0.0, 0.0, 0.2232], ["Si", 0.1667, 0.3333, 0.2232], ["Si", 0.3333, 0.6667, 0.2232], ["Si", 0.3333, 0.1667, 0.2232], ["Si", 0.5, 0.5, 0.2232], ["Si", 0.6667, 0.8333, 0.2232], ["Si", 0.5, 1.0, 0.2232], ["Si", 0.6667, 0.3333, 0.2232], ["Si", 0.8333, 0.6667, 0.2232], ["Si", 0.8333, 0.1667, 0.2232], ["C", 0.1667, 0.6667, 0.2372], ["C", 0.3333, 0.0, 0.2372], ["C", 0.1667, 0.1667, 0.2372], ["C", 0.3333, 0.5, 0.2372], ["C", 0.5, 0.8333, 0.2372], ["C", 0.5, 0.3333, 0.2372], ["C", 0.6667, 0.6667, 0.2372], ["C", 0.8333, 0.0, 0.2372], ["C", 0.6667, 0.1667, 0.2372], ["C", 0.8333, 0.5, 0.2372], ["C", 0.0, 0.8333, 0.2372], ["C", 0.0, 0.3333, 0.2372], ["H", 0.1667, 0.6667, 0.2609], ["H", 0.3333, 0.0, 0.2609], ["H", 0.1667, 0.1667, 0.2609], ["H", 0.3333, 0.5, 0.2609], ["H", 0.5, 0.8333, 0.2609], ["H", 0.5, 0.3333, 0.2609], ["H", 0.6667, 0.6667, 0.2609], ["H", 0.8333, 0.0, 0.2609], ["H", 0.6667, 0.1667, 0.2609], ["H", 0.8333, 0.5, 0.2609], ["H", 0.0, 0.8333, 0.2609], ["H", 0.0, 0.3333, 0.2609], ["O", 0.9863, 0.0012, 0.6447], ["O", 0.991, 0.3585, 0.9137], ["N", 0.1889, 0.6704, 0.9126], ["Ta", 0.4959, 0.4975, 0.6829], ["O", 0.2912, 0.9578, 0.9115], ["O", 0.0777, 0.758, 0.7612], ["Ta", 0.0467, 0.8979, 0.7412], ["O", 0.761, 0.6818, 0.8534], ["O", 0.1464, 0.2894, 0.7984], ["Ta", 0.3255, 0.4289, 0.8156], ["O", 0.5333, 0.534, 0.8051], ["Ta", 0.6704, 0.0141, 0.7101], ["O", 0.8687, 0.501, 0.6965], ["O", 0.3099, 0.6705, 0.9641], ["Ta", 0.7884, 0.0956, 0.8409], ["O", 0.5412, 0.938, 0.7452], ["O", 0.36, 0.9875, 0.6909], ["O", 0.8204, 0.1636, 0.9632], ["O", 0.6635, 0.6638, 0.6954], ["Ta", 0.1577, 0.4671, 0.7207], ["O", 0.7913, 0.1176, 0.7476], ["O", 0.687, 0.8234, 0.6434], ["N", 0.9914, 0.4808, 0.9629], ["O", 0.5993, 0.838, 0.7977], ["N", 0.503, 0.7075, 0.8563], ["O", 0.8166, 0.6528, 0.964], ["Ta", 0.3344, 0.3543, 0.8961], ["N", 0.7174, 0.4219, 0.8195], ["Ta", 0.4263, 0.7846, 0.8269], ["O", 0.3477, 0.6789, 0.643], ["N", 0.0069, 0.3316, 0.6931], ["N", 0.2399, 0.0462, 0.7391], ["O", 0.1559, 0.3105, 0.6427], ["O", 0.497, 0.4952, 0.6423], ["O", 0.9865, 0.0325, 0.7562], ["N", 0.6658, 0.1719, 0.6919], ["Ta", 0.1497, 0.0058, 0.936], ["O", 0.1714, 0.3547, 0.9639], ["Ta", 0.1439, 0.4837, 0.9383], ["Ta", 0.6385, 0.0342, 0.7799], ["N", 0.4714, 0.3131, 0.6956], ["N", 0.8386, 0.0039, 0.6932], ["N", 0.976, 0.5006, 0.6449], ["O", 0.4871, 0.9952, 0.6432], ["N", 0.1703, 0.853, 0.9627], ["N", 0.4995, 0.9875, 0.9628], ["O", 0.3819, 0.258, 0.8157], ["O", 0.8819, 0.2986, 0.8535], ["O", 0.6778, 0.3468, 0.9635], ["O", 0.4672, 0.3477, 0.7565], ["Ta", 0.3304, 0.8536, 0.9428], ["O", 0.675, 0.8549, 0.9641], ["O", 0.4981, 0.8479, 0.9145], ["O", 0.6878, 0.1623, 0.9162], ["Ta", 0.1846, 0.6772, 0.7805], ["O", 0.1919, 0.3178, 0.7417], ["Ta", 0.4859, 0.1571, 0.6716], ["Ta", 0.6878, 0.9944, 0.9346], ["O", 0.9845, 0.6262, 0.8638], ["O", 0.3398, 0.4964, 0.701], ["O", 0.3062, 0.1488, 0.9623], ["O", 0.2972, 0.3815, 0.8559], ["N", 0.8585, 0.6913, 0.6464], ["O", 0.5746, 0.1701, 0.783], ["O", 0.7959, 0.4772, 0.9144], ["Ta", 0.5465, 0.3306, 0.7945], ["O", 0.5922, 0.0171, 0.8307], ["N", 0.0246, 0.875, 0.899], ["N", 0.8247, 0.9383, 0.8447], ["N", 0.3179, 0.5107, 0.9107], ["O", 0.3559, 0.164, 0.6424], ["Ta", 0.1427, 0.7757, 0.885], ["O", 0.0082, 0.9954, 0.963], ["N", 0.2966, 0.5934, 0.8086], ["O", 0.5123, 0.388, 0.9079], ["Ta", 0.8483, 0.3495, 0.6728], ["N", 0.8431, 0.1421, 0.8006], ["Ta", 0.3826, 0.6964, 0.8885], ["Ta", 0.8189, 0.828, 0.6742], ["O", 0.2572, 0.6345, 0.7471], ["O", 0.5193, 0.5058, 0.9631], ["Ta", 0.3351, 0.8051, 0.6717], ["O", 0.1947, 0.1774, 0.9112], ["Ta", 0.9925, 0.2076, 0.7685], ["Ta", 0.8923, 0.4681, 0.8365], ["O", 0.3315, 0.851, 0.7956], ["O", 0.0164, 0.3888, 0.7528], ["Ta", 0.0228, 0.1749, 0.6717], ["O", 0.6989, 0.6856, 0.9108], ["N", 0.8015, 0.9788, 0.905], ["O", 0.1656, 0.177, 0.6944], ["O", 0.6638, 0.3145, 0.6445], ["Ta", 0.837, 0.8413, 0.884], ["Ta", 0.3144, 0.238, 0.728], ["Ta", 0.8204, 0.3382, 0.9345], ["O", 0.1811, 0.6522, 0.6942], ["Ta", 0.671, 0.5363, 0.9351], ["O", 0.517, 0.8496, 0.6905], ["Ta", 0.9993, 0.6766, 0.671], ["Ta", 0.7101, 0.7423, 0.8182], ["N", 0.3024, 0.7922, 0.8598], ["O", 0.8553, 0.1866, 0.644], ["N", 0.1744, 0.8108, 0.6469], ["O", 0.0223, 0.5457, 0.8051], ["O", 0.8377, 0.7701, 0.7906], ["N", 0.9777, 0.8188, 0.7009]]}, "definitions": "The barrier for holes is the channel's valence edge less the insulator's, and that for electrons is the insulator's conduction edge less the channel's. By our own rule, the glass's valence edge passes over one filled level for every 20 anions, which in oxides usually puts it 0.2 to 0.7 eV under the highest, and with nitrogen can put it further. Its conduction edge passes over up to as many empty levels that are spread over fewer than ten atoms.", "run_times": ["r²SCAN and HSE06 on the channel's crystal (8 atoms): 8 s on 16 vCPUs (Intel Xeon).", "melt, quench and vibrations of the glass with PET-MAD, 6 runs (98 atoms): 1,614 to 2,679 s each on 4 vCPUs (AMD EPYC).", "r²SCAN relaxation of the glass in the DFT code, 6 runs (98 atoms): 198 to 735 s each on 16 vCPUs (AMD EPYC, Intel Xeon).", "levels of the glass in the DFT code, once with HSE06 and twice with dielectric-dependent PBE0, 6 runs (98 atoms): 195 to 745 s each on 16 vCPUs (AMD EPYC, Intel Xeon).", "melt and quench of the insulator on the channel with PET-MAD, 10 runs (274 atoms): 684 to 1,624 s each on 16 vCPUs (AMD EPYC, Intel Xeon).", "r²SCAN relaxation of the stack in the DFT code, 10 runs (370 atoms): 190 to 437 s each on 16 vCPUs (AMD EPYC, Intel Xeon)."]}